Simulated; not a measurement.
{"formula": "CsTl3Cl6", "space_group": "P2_1/c", "property": "electric field gradients and quadrupole couplings", "method": {"name": "r²SCAN+rVV10", "program": "dft", "known_error": "In our tests on 74 crystals, 83 quadrupole couplings of various elements lay typically 10% from the measured ones, and within 25% four times in five, though small ones can be far off."}, "notes": ["The gradients are for atoms at rest. Vzz is the tensor's principal value of largest size. A coupling is the size of eQVzz/h, for the isotope's tabulated quadrupole moment Q (Stone, IAEA, INDC(NDS)-0833, 2021). A site's number counts its element's sites in the structure's order.", "Spin–orbit coupling is left out, which can move the gradients at and beside Tl. In our tests it moved some heavy elements' by next to nothing, and Bi's in Bi₂Se₃ by over half.", "We haven't compared a gradient at Tl1 and Tl2 with measurement, so the known error doesn't cover it.", "The remaining notes are on the crystal's structure and ground state.", "The gap of a halide in r²SCAN+rVV10 is typically 25 to 35% too narrow, by our tests."], "caution": "Some of these results are doubtful; see the notes after them.", "structure": {"cell": {"a": 7.197, "b": 8.63, "c": 13.268, "beta": 129.12}, "sites": [["Cs", "2a", 0, 0, 0], ["Tl", "2d", 0.5, 0, 0.5], ["Tl", "4e", 0.274, 0.0686, 0.7379], ["Cl", "4e", 0.1205, 0.1088, 0.2821], ["Cl", "4e", 0.2228, 0.6484, 0.0317], ["Cl", "4e", 0.4862, 0.26, 0.1145]], "relaxed_in": "r²SCAN+rVV10", "starting_structure": "a calculated one from the Alexandria database"}, "values": {"sites": {"Cs": {"Vzz_1e21_V_per_m2": -7.73, "asymmetry": 0.83, "isotope": "133Cs", "quadrupole_coupling_size_MHz": 0.641, "highest_NQR_line_MHz": 0.127}, "Tl1": {"Vzz_1e21_V_per_m2": -3.37, "asymmetry": 0.96}, "Tl2": {"Vzz_1e21_V_per_m2": 2.91, "asymmetry": 0.72}, "Cl1": {"Vzz_1e21_V_per_m2": 11.6, "asymmetry": 0.44, "Vzz_axis": "towards a neighbouring Tl", "isotope": "35Cl", "quadrupole_coupling_size_MHz": 23.0, "highest_NQR_line_MHz": 11.8}, "Cl2": {"Vzz_1e21_V_per_m2": 10.5, "asymmetry": 0.21, "Vzz_axis": "towards a neighbouring Tl", "isotope": "35Cl", "quadrupole_coupling_size_MHz": 20.6, "highest_NQR_line_MHz": 10.4}, "Cl3": {"Vzz_1e21_V_per_m2": 13.7, "asymmetry": 0.21, "Vzz_axis": "towards a neighbouring Tl", "isotope": "35Cl", "quadrupole_coupling_size_MHz": 27.1, "highest_NQR_line_MHz": 13.6}}}, "ground_state": {"method": "r²SCAN+rVV10", "program": "dft", "energy_above_hull_meV_per_atom": 44, "magnetic_order": "none"}, "notes_on_the_results": {"notes": ["By Löwdin's projections, Cl1's p orbital along the axis of Vzz holds 1.67 electrons, and the two across it 1.86 each on average; Cl2's p orbital along the axis of Vzz holds 1.68 electrons, and the two across it 1.86 each on average; Cl3's p orbital along the axis of Vzz holds 1.65 electrons, and the two across it 1.89 each on average. These counts move charge from anions to cations, so they compare only between sites with like neighbours, and to about 0.03 electron. In our tests such counts followed large changes of a gradient, but not always those of about 10%.", "Where the asymmetry is near 1, Vzz's sign and axis say little.", "The remaining notes are on the crystal's structure and ground state.", "The crystal's relaxation moved far from the starting structure."]}, "run_times": {"this_property": ["r²SCAN+rVV10 single point with electric field gradients (20 atoms, 72 k-points): 38 s on 16 vCPUs (Intel Xeon).", "r²SCAN+rVV10 single point (20 atoms, 72 k-points): 47 s on 16 vCPUs (Intel Xeon).", "Together these used 23 vCPU-minutes."]}}